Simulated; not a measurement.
{"formula": "CuAlS2", "space_group": "I-42d", "property": "the elastic constants, and the bulk, shear and Young's moduli", "method": {"name": "small strains, starting from the crystal as relaxed in r²SCAN+D4", "program": "our DFT code", "run_in": "r²SCAN+D4", "as_run": ["Our DFT code strained the relaxed crystal, in r²SCAN+D4."], "in_general": "The cell is strained slightly along each independent direction, its atoms are relaxed, and the elastic constants are read from the stresses, in the ground state's own method and magnetic order. The moduli are Hill's means for a dense polycrystal at 0 K. They say how a perfect crystal gives at first, and nothing of when it yields or breaks. Our DFT code, VASP or ABINIT gives the forces and stresses, and our own scripts fit the constants to them. Outside our DFT code they also relax the atoms, and they correct VASP's stress for its cutoff."}, "notes": ["Our DFT code strained the relaxed crystal, in r²SCAN+D4."], "structure": {"cell": {"a": 5.274, "c": 10.44}, "sites": [["Cu", "4a", 0, 0, 0], ["Al", "4b", 0, 0, 0.5], ["S", "8d", 0.2564, 0.25, 0.125]], "relaxed_in": "r²SCAN+D4", "starting_structure": "a measured one from the Crystallography Open Database"}, "values": {"bulk_modulus_in_GPa": 91, "shear_modulus_in_GPa": 38, "Young's_modulus_in_GPa": 101}, "notes_on_the_results": {"notes": ["Elastic constants in GPa (atoms relaxed under strains of about 1%, x along a and y in the plane of a and b): C₁₁ = 121, C₁₂ = 72.9, C₁₃ = 76.7, C₃₃ = 126, C₄₄ = 52.9, C₆₆ = 52.3.", "A polycrystal, by Hill's mean: bulk modulus 91.2 GPa, shear modulus 38.2 GPa, Young's modulus 101 GPa, Poisson's ratio 0.32.", "A scan of these strained cells with the program dftd4 found no sharp step in D4."]}, "run_times": {"this_calculation": ["Our DFT code, r²SCAN+D4 relaxation in a fixed cell for the elastic constants, 2 runs (8 atoms, 147 k-points, 5 steps): 12 to 13 s each on 16 vCPUs (AMD EPYC).", "Our DFT code, r²SCAN+D4 relaxation in a fixed cell for the elastic constants, 3 runs (8 atoms, 147 k-points): from 27 s (5 steps) to 31 s (3 steps) on 4 vCPUs, summing to 86 s.", "dftd4, D4 dispersion coefficients under strain (8 atoms): 1 s on 4 vCPUs (Intel Xeon).", "Together these used 12 vCPU-minutes."]}}